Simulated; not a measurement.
{"formula": "CsSnCl3", "space_group": "Pm-3m", "property": "relaxed structure and ground state", "method": {"name": "SCAN", "program": "VASP 6.6.1", "in_general": "The crystal is relaxed with density functional theory in VASP, a plane-wave PAW code, using SCAN, a meta-GGA functional, with spin. DFT starts from a learned potential's guess (PET-MAD or PET-OMat) where that lies near the starting structure, and from the starting structure too where the guess goes far. A few collinear magnetic orders are tried wherever a moment survives, and the relaxation keeps the starting symmetry unless such an order lowers it. All this is at 0 K, for perfectly ordered crystals, without zero-point energy, spin–orbit coupling, a Hubbard U or long-range dispersion forces. VASP gives the energies, forces and stresses, and our own optimiser moves the atoms and the cell, with the stress corrected for the finite cutoff."}, "values": {"volume_Å3_per_atom": 34.19, "density_g_per_cm3": 3.48, "formation_energy_eV_per_atom": -1.626, "band_gap_eV": 1.01, "least_direct_gap_eV": 1.01, "magnetic_order": "none"}, "structure": {"cell": {"a": 5.55}, "sites": [["Cs", "1a", 0, 0, 0], ["Sn", "1b", 0.5, 0.5, 0.5], ["Cl", "3c", 0, 0.5, 0.5]], "relaxed_in": "SCAN", "starting_structure": "a calculated one from the Materials Project", "before_relaxation": {"space_group": "Pm-3m", "cell": {"a": 5.565}, "sites": [["Cs", "1a", 0, 0, 0], ["Sn", "1b", 0.5, 0.5, 0.5], ["Cl", "3c", 0, 0.5, 0.5]]}}, "notes_on_the_results": {"notes": ["Relaxed CsSnCl₃: space group Pm-3m, 5 atoms in the primitive cell, 34.19 Å³ per atom, 3.48 g/cm³", "Neighbours: Cs has 12 Cl at 3.92 Å [CsCl₁₂ cuboctahedron]. Sn has 6 Cl at 2.78 Å [SnCl₆ octahedron]. Cl has 2 Sn at 2.78 Å (180° apart) and 4 Cs at 3.92 Å.", "Formation energy: −1.626 eV per atom, from bcc Cs (space group Im-3m), grey Sn (space group Fd-3m) and Cl₂ molecules.", "Magnetism: no moments survive from a start with parallel spins.", "Band gap (SCAN): 1.01 eV, direct, at R."]}, "run_times": {"this_calculation": ["VASP, SCAN single point (5 atoms, 32 k-points, spin-polarised, light settings): 73 s on 4 vCPUs (AMD EPYC).", "The learned potential PET-OMat, finite-difference Hessian to precondition DFT's relaxation, 2 runs (5 atoms): 9 s each on 4 vCPUs (AMD EPYC).", "VASP, SCAN relaxation, 2 runs (5 atoms, 3 steps): 3.3 min (32 k-points) and 3.5 min (108 k-points) on 4 vCPUs (AMD EPYC).", "VASP, SCAN single point with band energies (5 atoms, 54 k-points, bands at 48 k-points): 3.2 min on 4 vCPUs (AMD EPYC).", "Together these used 46 vCPU-minutes."]}}